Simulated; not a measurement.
{"formula": "LaNi4P3", "space_group": "P4/mmm", "property": "optical response and colour of a metal", "method": {"name": "r²SCAN", "program": "dft", "known_error": "In our tests on 21 metals, its reflectance near 633 nm missed the measured one by 4 percentage points in the median, but by 19 to 28 in copper, TiN and AuAl₂, and in an earlier test by 38 in VN."}, "notes": ["The spectrum is that of independent particles, without local fields or spin–orbit coupling. The free electrons' damping isn't calculated, but taken as 0.1 eV. The transitions between bands are smeared by 0.1 eV, and their lifetimes, which would smooth peaks and dips, are left out.", "A reflectance is a flat surface's at normal incidence, and the colour is that of its mirror reflection in daylight. They and ε are means over polarisations. The film is free-standing and has that mean ε, and the sunlight is AM1.5G. The sphere is far smaller than the wavelength, and a value for a range is a mean over photon energy.", "r²SCAN misplaces the f levels of La, so the transitions from or to them are unreliable.", "The lowest plasmon is taken as the first energy at which ε₁ rises through zero with an ε₂ under 2, or under 5 if that zero is sharp. The strongest peak of energy loss can lie far higher. Over 8 eV ε₁ often grazes zero, so the plasmon can be many eV wide, and another zero could have counted. Its energy hasn't been tested against measurement."], "values": {"unscreened_plasma_energy_of_free_electrons_eV": 4.33, "least_unscreened_plasma_energy_over_polarisations_eV": 3.36, "polarisation_of_plasmon_and_onset": "across c", "lowest_plasmon_eV": 16.64, "interband_onset_eV": null, "reflectance_percent": {"450 nm": 38, "550 nm": 52, "633 nm": 56, "650 nm": 57}, "permittivity_at_633_nm": {"ε1": -5.2, "ε2": 12}, "interband_ε2": {"0.5 eV": 83, "0.75 eV": 51, "1 eV": 30, "1.25 eV": 23, "1.5 eV": 18, "2 eV": 12, "3 eV": 7.7, "5 eV": 8.6}, "plasmonic_quality_−ε1/ε2_at_633_nm": 0.43, "colour_CIELAB": {"L*": 77, "a*": -1, "b*": 15, "C*": 15}, "sunlight_absorbed_by_an_opaque_piece_percent": 39, "daylight_through_a_10_nm_film_percent": 39, "width_of_hyperbolic_range_eV": 0.0, "absorption_of_a_small_sphere_in_water_um2_per_um3": {"400 to 700 nm": 26, "700 to 1350 nm": 6.0}, "mean_interband_ε2_from_800_to_2500_nm": 37}, "structure": {"cell": {"a": 3.754, "c": 8.285}, "sites": [["La", "1a", 0, 0, 0], ["Ni", "4i", 0, 0.5, 0.3454], ["P", "1b", 0, 0, 0.5], ["P", "2h", 0.5, 0.5, 0.2014]], "relaxed_in": "r²SCAN", "starting_structure": "a calculated one from the Alexandria database"}, "ground_state": {"method": "r²SCAN", "program": "dft", "energy_above_hull_meV_per_atom": 57, "magnetic_order": "none"}, "notes_on_the_results": {"notes": ["The free electrons' plasma energy is 4.33 eV (4.7 across c and 3.4 along c). The plasmon is given for light polarised across c, where the crystal conducts best. That polarisation's ε₁ first rises through zero at 2.98 eV, but with an ε₂ of 8.0 that is too damped to count as a plasmon. The lowest zero that is sharp, or has little loss, is the plasmon at 16.64 eV.", "Up to 8 eV, the mean ε₂ of the transitions between bands has a local peak of 9.6 at 4.5 eV. For light polarised across c, the ε₂ of the transitions between bands is already over 1 at 0.3 eV, the lowest energy that is looked at, so no onset is given. A clear window, in which it stays under 1 just above the plasmon, is looked for only where the plasmon lies under 5 eV.", "At 633 nm, depending on the polarisation, it reflects 58% across c and 50% along c, a contrast of 9 points by the unrounded values.", "Between 0.5 and 5 eV, a small sphere of it in water absorbs with its most prominent peak at 3.68 eV, where its cross-section for each volume is 37 μm² per μm³ and ε is 0.98 + 7.7i for the polarisation that absorbs most. By 5 eV that cross-section has risen further, to 52. The sphere's plasmon needs ε₁ near −3.5 and a small ε₂.", "From 5.68 eV to 6.99 eV, ε₁ is negative for one polarisation and positive for another, and that is the widest of several such stretches. But to count as hyperbolic it has to be larger in size than ε₂ in both, and no such range is 0.05 eV wide. Within that stretch it comes nearest at 6.38 eV, where ε is 1.5 + 5.7i across c and −1.6 + 6.1i along c."]}, "run_times": {"this_property": ["r²SCAN single point with independent-particle optics (8 atoms, 512 k-points, 69 empty bands, k·p interpolation between the k-points): 5.2 min on 4 vCPUs (AMD EPYC)."]}}